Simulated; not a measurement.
{"formula": "NbMn4Ru", "space_group": "F-43m", "property": "electric field gradients and quadrupole couplings", "method": {"name": "r²SCAN", "program": "dft", "known_error": "In our tests on 74 crystals, none a known magnet or with a U, 83 quadrupole couplings lay typically 10% from the measured ones, but small ones can be far off, and in four salts with nearly degenerate d orbitals Fe's Mössbauer splittings were mostly 1.6 to 3 times too large."}, "notes": ["The gradients are for atoms at rest. Vzz is the tensor's principal value of largest size. A coupling is the size of eQVzz/h, for the isotope's tabulated quadrupole moment Q (Stone, IAEA, INDC(NDS)-0833, 2021).", "The gradients are those of the magnetic state, whose order, uneven filling of the orbitals or slight distortion can give a site a gradient or an asymmetry that the structure's symmetry forbids. Where it makes a site's atoms differ, the largest is given. An NQR line leaves out the hyperfine field of that order, which would split it.", "The remaining notes are on the crystal's structure and ground state.", "r²SCAN can give a metal moments that are too large, or that the real one lacks, and can choose the wrong order."], "caution": "Some of these results are doubtful; see the notes after them.", "values": {"sites": {"Nb": {"Vzz_1e21_V_per_m2": -3.98, "asymmetry": 0.0, "isotope": "93Nb", "quadrupole_coupling_size_MHz": 30.8, "highest_NQR_line_MHz": 5.13}, "Mn": {"Vzz_1e21_V_per_m2": -3.29, "asymmetry": 0.35, "Vzz_axis": "at 70° to its shortest bond (to Mn)", "isotope": "55Mn", "quadrupole_coupling_size_MHz": 26.3, "highest_NQR_line_MHz": 7.71}, "Ru": {"Vzz_1e21_V_per_m2": -0.96, "asymmetry": 0.0, "isotope": "101Ru", "quadrupole_coupling_size_MHz": 10.7, "highest_NQR_line_MHz": 3.22}}}, "structure": {"cell": {"a": 6.843}, "sites": [["Nb", "4a", 0, 0, 0], ["Mn", "16e", 0.6246, 0.6246, 0.6246], ["Ru", "4c", 0.25, 0.25, 0.25]], "relaxed_in": "r²SCAN", "starting_structure": "a calculated one from the Alexandria database"}, "ground_state": {"method": "r²SCAN", "program": "dft", "energy_above_hull_meV_per_atom": 150, "magnetic_order": "antiferromagnetic"}, "notes_on_the_results": {"notes": ["By Löwdin's projections, Mn's d orbitals hold 5.77 electrons, and dxy + dx²−y² − (dxz + dyz)/2 − dz² is −0.17, with z along the axis of Vzz. These counts move charge from anions to cations, so they compare only between sites with like neighbours, and to about 0.03 electron. A positive imbalance makes Vzz more positive, but uneven p orbitals, which aren't counted, often outweigh it.", "At Nb and Ru, a coarser mesh of k-points may change the gradient by up to a quarter, or by 0.04 × 10²¹ V/m² where it is small.", "The remaining notes are on the crystal's structure and ground state.", "Another structure of this formula, one from our own calculations in space group P-6m2, lies 28 meV per atom below the crystal.", "In its magnetic order, a distortion strains the crystal by up to 2.1%, which is averaged out in the structure that is given."]}, "run_times": {"this_property": ["r²SCAN single point with electric field gradients, 2 runs (6 atoms, spin-polarised): 78 s (13×13×13 k-mesh) and 89 s (17×17×17 k-mesh) on 16 vCPUs (AMD EPYC).", "r²SCAN single point (6 atoms, 10×10×10 k-mesh, spin-polarised): 2.6 min on 4 vCPUs (AMD EPYC).", "Together these used 55 vCPU-minutes."]}}